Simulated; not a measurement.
{"formula": "SrCaYRuO6", "space_group": "Pc", "property": "surface energy and band edges", "of": {"face": "(0 1 1)", "terminations": ["half a plane of Y, with CaO at 0.90 Å beneath it as cut", "half a plane of Y, with O at 0.80 Å beneath it as cut"]}, "method": {"name": "r²SCAN on a slab, with HSE06 for the band edges that are marked so", "program": "dft", "known_error": "Magnets with a gap are untested, and on ten faces of other crystals ionisation energies were on average 0.8 eV too low in r²SCAN and 0.4 eV off in HSE06, and up to 1.7 and 1.1 too low."}, "notes": ["The slab was started in the crystal's magnetic order, and no other was tried at the face.", "The band edges are the crystal's own, and leave out the face's states in the gap, which either side may hold.", "The moments are sizes, for each element's outermost atoms, however deep those lie. Each is within a sphere whose radius is about 0.4 of its atom's shortest bond, so a change in that bond at the face changes the value by that alone.", "The cut leaves half of one plane on each side, and a face that ends in a whole plane can have very different values.", "The slab's two sides differ, so its energy and stress are their means, and any pair of numbers is in the order of the terminations.", "The slab's atoms weren't shaken in DFT, so any distortion that orders the orbitals at the face may have been missed. In our tests with a U on six faces whose ions have a choice of orbitals, shaking lowered two surface energies, by 12 and 23%.", "The slab is bare and stoichiometric. A learned potential (PET-OMat) chose its cut and starting positions, from which r²SCAN relaxed it, with its middle held. A reconstruction may have been missed.", "The remaining notes are on the crystal's structure and ground state.", "r²SCAN can choose the wrong magnetic order, or give one to a crystal that really has none."], "caution": "Some of these results are doubtful; see the notes after them.", "structure": {"cell": {"a": 5.656, "b": 5.798, "c": 9.804, "beta": 124.66}, "sites": [["Sr", "2a", 0, 0.21, 0], ["Ca", "2a", 0.4732, 0.3051, 0.5002], ["Y", "2a", 0.7402, 0.2457, 0.2508], ["Ru", "2a", 0.2392, 0.251, 0.7491], ["O", "2a", 0.014, 0.4519, 0.7938], ["O", "2a", 0.1139, 0.031, 0.3035], ["O", "2a", 0.3864, 0.4794, 0.1994], ["O", "2a", 0.4707, 0.0652, 0.6989], ["O", "2a", 0.5531, 0.2866, 0.9822], ["O", "2a", 0.9033, 0.2246, 0.5179]], "relaxed_in": "r²SCAN", "starting_structure": "a calculated one from the Materials Project", "slab": {"atoms": 200, "thickness_A": 23.5, "surface_cell": {"a": 9.93, "b": 11.31, "gamma": 90.5}}}, "values": {"mean_surface_energy_J_per_m2": 1.57, "ionisation_energy_eV": [3.35, 2.95], "electron_affinity_eV": [1.84, 1.44], "ionisation_energy_hse06_eV": [4.23, 3.84], "electron_affinity_hse06_eV": [1.42, 1.03], "filled_surface_states_above_valence_top_eV": 0.56, "mean_tensile_surface_stress_averaged_over_directions_N_per_m": 0.3, "outer_atoms_move_out_from_slab_middle_A": [{"Y": -0.21}, {"Y": -0.51}], "moment_within_spheres_of_topmost_atoms_μB": [{"Ru": 1.44}, {"Ru": 1.51}], "their_moment_within_spheres_in_the_crystal_μB": [{"Ru": 1.6}, {"Ru": 1.6}]}, "ground_state": {"method": "r²SCAN", "program": "dft", "energy_above_hull_meV_per_atom": 17, "magnetic_order": "antiferromagnetic"}, "notes_on_the_results": {"notes": ["Relaxing moves O atoms by up to 1.1 Å, so the values are of a face that has rearranged, and may no longer end as it was cut.", "The cut breaks 10.7 Y–O (2.22 to 2.25 Å), 7.1 Ca–O (2.43 to 2.88 Å) and 7.1 Sr–O (2.49 to 2.86 Å) bonds per nm², for the two new faces together.", "Another cut of this face, which the learned potential puts about as low or lower, wasn't calculated to the end or failed a check.", "The remaining notes are on the crystal's structure and ground state.", "In rougher runs, whose k-points may differ, another magnetic order lies only 0.8 meV per Ru above the one that is given, and has a gap in r²SCAN that is about 0.3 eV narrower.", "Without a U, the gap in r²SCAN of a compound with moments on an open d shell can be several times too narrow.", "The ground state leaves out spin–orbit coupling, which is strong on Ru, and can change or remove the moments, and with them the order and any gap."]}, "run_times": {"this_property": ["The learned potential PET-OMat, first guess at the structure, which DFT may not use (40 atoms): 12 s on 4 vCPUs (Intel Xeon).", "The learned potential PET-OMat, screening and relaxations of candidate slabs, 8 runs: from 11 s (at most 96 atoms) to 9.5 min (at most 200 atoms, 9 faces) on 16 vCPUs, summing to 28 min.", "r²SCAN single point, 20 runs (spin-polarised): from 25 s (40 atoms, 3×3×3 k-mesh) to 17 min (200 atoms, 6 k-points, cell with vacuum) on 16 vCPUs, summing to 79 min.", "r²SCAN single point, 2 runs (200 atoms, 30 k-points, spin-polarised, cell with vacuum): 12 to 23 min each on 32 vCPUs.", "r²SCAN relaxation in a fixed cell (80 atoms, 4 k-points, spin-polarised, cell with vacuum, 7 steps): 78 s on 16 vCPUs (AMD EPYC).", "r²SCAN single point (80 atoms, 9 k-points, spin-polarised, cell with vacuum): 2.4 min on 16 vCPUs (Intel Xeon).", "r²SCAN single point, 2 runs (40 atoms, 45 k-points, spin-polarised): 98 s to 2.2 min each on 4 vCPUs (Intel Xeon 6975P-C).", "r²SCAN relaxation in a fixed cell, 5 runs (spin-polarised, cell with vacuum): from 1.9 min (80 atoms, 4 k-points, 7 steps) to 14 min (200 atoms, 6 k-points, 7 steps) on 16 vCPUs (AMD EPYC), summing to 27 min.", "r²SCAN single point with band energies, 4 runs (spin-polarised): from 13 s (40 atoms, 16 k-points, bands at 1 k-point) to 20 min (200 atoms, 9 k-points, bands at 14 k-points, cell with vacuum) on 16 vCPUs (AMD EPYC), summing to 31 min.", "HSE06 single point with band energies (40 atoms, 16 k-points, bands at 4 k-points, spin-polarised): 77 s on 32 vCPUs (AMD EPYC).", "HSE06 single point, 3 runs (4 k-points, spin-polarised, cell with vacuum): from 5.1 min (80 atoms) to 13 min (120 atoms) on 16 vCPUs (AMD EPYC), summing to 24 min.", "Together these used 70 vCPU-hours.", "These runs were for 9 cuts of its faces together."]}}